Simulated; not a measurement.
{"formula": "TlPb2NpO8", "space_group": "Cmmm", "property": "relaxed structure and formation energy", "method": {"name": "r²SCAN", "program": "dft", "known_error": "On compounds of Pa to Cm in our tests, with or without rVV10, it missed over 50 measured formation enthalpies by 0.07 to 0.08 eV per atom and 147 volumes by 2.2% on average."}, "notes": ["A learned potential took the relaxation's first steps, and DFT finished it. No distortion of lower symmetry was looked for, except any that an order of spins or orbitals brings, so the crystal may be unstable against one.", "The values with spin–orbit coupling rest on a further run, with no atom moved and the spins started along c. All the others leave it out. With Pa to Cm we haven't tested the coupling's effect on the formation energy against measurement, and it can differ much between functionals and between programs.", "The hull is built from a list of measured and predicted phases of these elements, in the same method. Most of those were relaxed by a learned potential and then loosely by DFT, which in a few left the potential's cell as it was.", "In our tests the cohesive energies of Th to Cm missed by up to 1 eV per atom.", "Without spin–orbit coupling, which lowers free atoms of Tl, Pb, Bi and Po, the cohesive energy is too high.", "The states at the Fermi level are averaged over about 0.1 eV.", "A label such as O1 counts that element's sites, in the structure's order.", "The formation energy is relative to hcp Tl, fcc Pb, α-Np and O₂ molecules.", "Our list of phases has no other structure of this formula, so none was compared.", "A partly filled 5f shell has several states in r²SCAN, and a calculation can end in one that is up to 0.1 eV per atom above the lowest, with another gap and another ranking of the magnetic orders.", "The moments on neptunium are the spins alone, without the orbital moment, which opposes the spin and is usually as large or larger. The real moments on neptunium, and their order, may be quite different, or they may vanish.", "Neptunium has no stable isotope, so this crystal is radioactive.", "r²SCAN can give a metal moments that are too large, or that the real one lacks, and can choose the wrong order."], "caution": "Some of these results are doubtful; see the notes after them.", "values": {"formation_energy_eV_per_atom": -1.588, "energy_above_hull_meV_per_atom": 72, "cohesive_energy_eV_per_atom": 4.49, "band_gap_eV": 0.0, "states_at_fermi_level_per_eV_per_atom": 0.16, "unenhanced_sommerfeld_coefficient_mJ_per_K2_per_mol_of_atoms": 0.37, "density_g_per_cm3": 9.23, "volume_Å3_per_atom": 14.74, "magnetic_order": "ferromagnetic", "kind_of_order_is_decided_in_this_method": true, "net_moment_μB_per_formula_unit": 1.25, "formation_energy_with_spin_orbit_eV_per_atom": -1.556, "band_gap_with_spin_orbit_eV": 0.0, "states_at_fermi_level_with_spin_orbit_per_eV_per_atom": 0.16, "dimensions_of_bonding": 3, "is_polar": false, "nearest_neighbours_Å": {"Np–O": 2.06, "Tl–O": 2.15, "Pb–O": 2.22}, "neighbours": {"Tl": "6 O (2 at 2.15 and 4 at 2.39 Å)", "Pb": "6 O (2 at 2.22, 2 at 2.23 and 2 at 2.24 Å) [PbO₆ octahedron, angles 77 to 102°]", "Np": "6 O (4 at 2.06 and 2 at 2.12 Å) [NpO₆ octahedron, angles 85 to 95°]", "O1": "1 Tl at 2.15 Å and 2 Pb at 2.22 Å", "O2": "1 Np at 2.12 Å and 2 Pb at 2.23 Å", "O3": "1 Np at 2.06 Å, 1 Pb at 2.24 Å and 1 Tl at 2.39 Å"}, "shortest_distances_of_other_pairs_Å": {"Pb–Pb": 3.46, "Tl–Np": 3.47, "Pb–Np": 3.93, "Tl–Pb": 3.93}, "lowest_mixture_of_other_formulas": [{"formula": "PbNpO4", "space_group": "Pbcm", "share_of_atoms": 0.5, "formation_energy_eV_per_atom": -2.509, "structure_is_by_analogy": true}, {"formula": "PbO2", "space_group": "P4_2/mnm", "share_of_atoms": 0.25, "formation_energy_eV_per_atom": -0.964, "structure_is_from": "the Materials Project"}, {"formula": "Tl2O3", "space_group": "Ia-3", "share_of_atoms": 0.208, "formation_energy_eV_per_atom": -0.783, "structure_is_from": "the Materials Project"}, {"formula": "O2", "space_group": "C2/m", "share_of_atoms": 0.042, "formation_energy_eV_per_atom": -0.028, "structure_is_from": "the Materials Project"}], "energy_above_that_mixture_meV_per_atom": 72}, "structure": {"cell": {"a": 7.063, "b": 7.224, "c": 6.935}, "sites": [["Tl", "2a", 0, 0, 0], ["Pb", "4l", 0, 0.5, 0.2502], ["Np", "2d", 0, 0, 0.5], ["O", "4g", 0.3043, 0, 0], ["O", "4h", 0.3003, 0, 0.5], ["O", "8n", 0, 0.1915, 0.2807]], "relaxed_in": "r²SCAN", "before_relaxation": {"source": "a calculated one from the Alexandria database", "space_group": "Cmmm", "cell": {"a": 7.088, "b": 7.411, "c": 7.272}, "sites": [["Tl", "2a", 0, 0, 0], ["Pb", "4l", 0, 0.5, 0.2524], ["Np", "2d", 0, 0, 0.5], ["O", "4g", 0.2983, 0, 0], ["O", "4h", 0.2968, 0, 0.5], ["O", "8n", 0, 0.1803, 0.2947]]}}, "notes_on_the_results": {"notes": ["Through its 6 O, Tl shares edges with 2 Np, and corners with 8 Pb. Through its 6 O, Pb shares edges with 2 Pb, and corners with 4 Tl and 4 Np. Through its 6 O, Np shares edges with 2 Tl, and corners with 8 Pb.", "r²SCAN puts the filled 5f levels of neptunium too high and the empty ones too low, which can close a gap, and then makes its magnetic order unreliable. Such salts are usually insulators, so the real crystal may well have a gap."]}, "run_times": {"relaxation_and_ground_state": ["The learned potential PET-OMat, first guess at the structure, which DFT may not use (12 atoms): 6 s on 4 vCPUs (AMD EPYC).", "r²SCAN single point, 7 runs: from 23 s (12 atoms, 96 k-points, light settings) to 51 s (24 atoms, 48 k-points, spin-polarised, light settings) on 4 vCPUs (Intel Xeon), summing to 4.7 min.", "r²SCAN single point, 15 runs (spin-polarised): from 9 s (24 atoms, 64 k-points, light settings) to 2.1 min (48 atoms, 24 k-points, light settings) on 16 vCPUs, summing to 8.8 min.", "r²SCAN relaxation (12 atoms, 216 k-points, spin-polarised, 11 steps): 3.3 min on 16 vCPUs (Intel Xeon).", "r²SCAN single point with band energies (12 atoms, 490 k-points, bands at 215 k-points, spin-polarised): 21 s on 16 vCPUs (AMD EPYC).", "r²SCAN single point with density of states (12 atoms, 108 k-points, 864-point k-mesh for the density of states, spin-polarised): 28 s on 16 vCPUs (Intel Xeon).", "r²SCAN+SOC single point with density of states (12 atoms, 108 k-points, 864-point k-mesh for the density of states): 1.8 min on 16 vCPUs (Intel Xeon).", "Together these used 4.2 vCPU-hours."]}}